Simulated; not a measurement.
{"formula": "AgCuZrS3", "space_group": "Pnma", "property": "Bader charges", "method": {"name": "r²SCAN, with Bader's analysis of the density", "program": "our DFT code", "known_error": "In our tests on over 100 crystals, our DFT code's and VASP's mean charges of an element differed by 0.01 e in the median, and by about 0.3 e at most, in perchlorates, where our DFT code's match a calculation with all the electrons."}, "notes": ["Sites are numbered by element in the order of the structure's list, and are given only where an element's atoms differ by 0.05 e or more.", "A Bader charge is not an oxidation state: in a salt it's usually smaller, and in an alloy it also counts how the atoms share the space.", "Our own script averages the atoms' charges, and gives any maximum of the density on a bond between two like atoms of a non-metal or metalloid to those atoms.", "The remaining notes are on the crystal's structure and ground state.", "r²SCAN puts Cu's and Ag's filled d levels too high, so such a compound's gap is typically 0.6 to 1.1 eV too narrow, and can close."], "caution": "The crystal's structure or ground state is in some doubt; see the notes after the results.", "structure": {"cell": {"a": 9.858, "b": 3.727, "c": 13.179}, "sites": [["Ag", "4c", 0.1851, 0.25, 0.0395], ["Cu", "4c", 0.3538, 0.25, 0.7005], ["Zr", "4c", 0.381, 0.25, 0.2461], ["S", "4c", 0.1496, 0.25, 0.6113], ["S", "4c", 0.1407, 0.25, 0.3084], ["S", "4c", 0.5622, 0.25, 0.6232]], "relaxed_in": "r²SCAN", "starting_structure": "a calculated one from the Open Quantum Materials Database"}, "values": {"mean_charges_e": {"Ag": 0.46, "Cu": 0.45, "Zr": 2.15, "S": -1.02}, "charges_of_unlike_sites_e": {"S1": -0.99, "S2": -1.02, "S3": -1.04}, "mean_basin_volumes_Å3": {"Ag": 20.6, "Cu": 11.5, "Zr": 12.3, "S": 25.5}}, "ground_state": {"method": "r²SCAN", "program": "our DFT code", "energy_above_hull_meV_per_atom": 5, "magnetic_order": "none"}, "notes_on_the_results": {"notes": ["The remaining notes are on the crystal's structure and ground state.", "The crystal's relaxation moved far from the starting structure."]}, "run_times": {"this_property": ["Our DFT code, r²SCAN single point with Bader charges (24 atoms, 84 k-points): 30 s on 16 vCPUs (Intel Xeon)."]}}